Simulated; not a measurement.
{"formula": "GaS", "space_group": "P6_3/mmc", "property": "sound and Debye temperature", "units": {"Debye temperature": "K", "longitudinal speed of sound": "km/s", "transverse speed of sound": "km/s"}, "notes": ["The starting structure is a measured one from the Crystallography Open Database, with 8 atoms in the primitive cell.", "A method without structure_from relaxed the crystal itself. Its time sums all of its runs on this crystal, with any search of magnetic orders. A method with structure_from starts from that ground state, whose runs its time leaves out, and so does one with relaxed_again_from, which then relaxes the crystal by its own method. Runs on elements and free atoms, which many crystals share, are mostly left out too. Machines differ, so like runs' times can differ severalfold. K-points are counted before symmetry."], "calculated": {"the local density approximation": [{"method": "LDA, from the elastic constants", "program": "our DFT code", "structure_from": "LDA", "calculation": "Christoffel's equation for sound", "notes": ["LDA has no long-range dispersion forces, so any speed that rests on contacts between neutral layers, chains or molecules is unsure."], "values": {"longitudinal speed of sound": 4.03, "transverse speed of sound": 2.35, "Debye temperature": 256}, "vCPU_hours": 0.07, "longest_run": "Our DFT code, LDA relaxation in a fixed cell for the elastic constants (8 atoms, 128 k-points, 6 steps): 25 s on 4 vCPUs (Intel Xeon)"}], "GGAs": [{"method": "PBEsol, from the elastic constants", "program": "our DFT code", "structure_from": "PBEsol", "calculation": "Christoffel's equation for sound", "notes": ["PBEsol has no long-range dispersion forces, so any speed that rests on contacts between neutral layers, chains or molecules is unsure."], "values": {"longitudinal speed of sound": 3.31, "transverse speed of sound": 1.99, "Debye temperature": 171}, "vCPU_hours": 0.073, "longest_run": "Our DFT code, PBEsol relaxation in a fixed cell for the elastic constants (8 atoms, 128 k-points, 6 steps): 28 s on 4 vCPUs (Intel Xeon)"}], "GGAs with dispersion forces": [{"method": "BEEF-vdW, from the elastic constants", "program": "VASP 6.6.1", "structure_from": "BEEF-vdW", "calculation": "Christoffel's equation for sound", "values": {"longitudinal speed of sound": 3.59, "transverse speed of sound": 2.02, "Debye temperature": 188}}, {"method": "optB86b-vdW, from the elastic constants", "program": "VASP 6.6.1", "structure_from": "optB86b-vdW", "calculation": "Christoffel's equation for sound", "values": {"longitudinal speed of sound": 4.04, "transverse speed of sound": 2.37, "Debye temperature": 258}}, {"method": "optB88-vdW, from the elastic constants", "program": "VASP 6.6.1", "structure_from": "optB88-vdW", "calculation": "Christoffel's equation for sound", "values": {"longitudinal speed of sound": 4.04, "transverse speed of sound": 2.36, "Debye temperature": 256}}, {"method": "PBE+D3, from the elastic constants", "program": "our DFT code", "structure_from": "PBE+D3", "calculation": "Christoffel's equation for sound", "values": {"longitudinal speed of sound": 4.01, "transverse speed of sound": 2.34, "Debye temperature": 255}, "vCPU_hours": 0.07, "longest_run": "Our DFT code, PBE+D3 relaxation in a fixed cell for the elastic constants (8 atoms, 128 k-points, 5 steps): 27 s on 4 vCPUs (Intel Xeon)"}, {"method": "rev-vdW-DF2, from the elastic constants", "program": "VASP 6.6.1", "structure_from": "rev-vdW-DF2", "calculation": "Christoffel's equation for sound", "values": {"longitudinal speed of sound": 4.01, "transverse speed of sound": 2.36, "Debye temperature": 256}}, {"method": "revPBE+D3, from the elastic constants", "program": "our DFT code", "structure_from": "revPBE+D3", "calculation": "Christoffel's equation for sound", "values": {"longitudinal speed of sound": 4.34, "transverse speed of sound": 2.53, "Debye temperature": 291}, "vCPU_hours": 0.079, "longest_run": "Our DFT code, revPBE+D3 relaxation in a fixed cell for the elastic constants (8 atoms, 128 k-points, 5 steps): 27 s on 4 vCPUs (Intel Xeon)"}, {"method": "rVV10, from the elastic constants", "program": "VASP 6.6.1", "structure_from": "rVV10", "calculation": "Christoffel's equation for sound", "values": {"longitudinal speed of sound": 4.14, "transverse speed of sound": 2.37, "Debye temperature": 261}}, {"method": "vdW-DF-cx, from the elastic constants", "program": "VASP 6.6.1", "structure_from": "vdW-DF-cx", "calculation": "Christoffel's equation for sound", "values": {"longitudinal speed of sound": 3.95, "transverse speed of sound": 2.35, "Debye temperature": 254}}, {"method": "vdW-DF2, from the elastic constants", "program": "VASP 6.6.1", "structure_from": "vdW-DF2", "calculation": "Christoffel's equation for sound", "values": {"longitudinal speed of sound": 3.68, "transverse speed of sound": 2.03, "Debye temperature": 201}}, {"method": "vdW-DF3-opt2, from the elastic constants", "program": "VASP 6.6.1", "structure_from": "vdW-DF3-opt2", "calculation": "Christoffel's equation for sound", "values": {"longitudinal speed of sound": 4.09, "transverse speed of sound": 2.4, "Debye temperature": 264}}], "meta-GGAs": [{"method": "LAK, from the elastic constants", "program": "VASP 6.6.1", "structure_from": "LAK", "calculation": "Christoffel's equation for sound", "notes": ["LAK has no long-range dispersion forces, so any speed that rests on contacts between neutral layers, chains or molecules is unsure."], "caution": "Some of these results are doubtful; see the notes after them.", "values": {"longitudinal speed of sound": 4.4, "transverse speed of sound": 2.39, "Debye temperature": 249}, "notes_on_the_results": {"notes": ["The constants are rough, as a strained cell's atoms didn't fully settle."]}}, {"method": "MS2, from the elastic constants", "program": "VASP 6.6.1", "structure_from": "MS2", "calculation": "Christoffel's equation for sound", "notes": ["MS2 has no long-range dispersion forces, so any speed that rests on contacts between neutral layers, chains or molecules is unsure."], "values": {"longitudinal speed of sound": 3.0, "transverse speed of sound": 1.82, "Debye temperature": 98.5}}, {"method": "OFR2, from the elastic constants", "program": "VASP 6.6.1", "structure_from": "OFR2", "calculation": "Christoffel's equation for sound", "notes": ["OFR2 has no long-range dispersion forces, so any speed that rests on contacts between neutral layers, chains or molecules is unsure."], "values": {"longitudinal speed of sound": 3.58, "transverse speed of sound": 2.14, "Debye temperature": 205}}, {"method": "r²SCAN+D3, from the elastic constants", "program": "our DFT code", "structure_from": "r²SCAN+D3", "calculation": "Christoffel's equation for sound", "values": {"longitudinal speed of sound": 4.11, "transverse speed of sound": 2.41, "Debye temperature": 258}, "vCPU_hours": 0.33, "longest_run": "Our DFT code, r²SCAN+D3 relaxation in a fixed cell for the elastic constants (8 atoms, 128 k-points, 4 steps): 31 s on 16 vCPUs (Intel Xeon)"}, {"method": "r²SCAN+D4, from the elastic constants", "program": "our DFT code", "structure_from": "r²SCAN+D4", "calculation": "Christoffel's equation for sound", "values": {"longitudinal speed of sound": 4.08, "transverse speed of sound": 2.39, "Debye temperature": 254}, "vCPU_hours": 0.31, "longest_run": "Our DFT code, r²SCAN+D4 relaxation in a fixed cell for the elastic constants (8 atoms, 128 k-points, 5 steps): 48 s on 16 vCPUs (Intel Xeon)"}, {"method": "r²SCAN+rVV10, from the elastic constants", "program": "our DFT code", "structure_from": "r²SCAN+rVV10", "calculation": "Christoffel's equation for sound", "values": {"longitudinal speed of sound": 4.13, "transverse speed of sound": 2.41, "Debye temperature": 259}, "vCPU_hours": 0.23, "longest_run": "Our DFT code, r²SCAN+rVV10 relaxation in a fixed cell for the elastic constants (8 atoms, 128 k-points, 4 steps): 27 s on 4 vCPUs (Intel Xeon)"}, {"method": "r²SCAN, from the elastic constants", "program": "our DFT code", "structure_from": "r²SCAN", "calculation": "Christoffel's equation for sound", "notes": ["r²SCAN has no long-range dispersion forces, so any speed that rests on contacts between neutral layers, chains or molecules is unsure."], "values": {"longitudinal speed of sound": 3.6, "transverse speed of sound": 2.15, "Debye temperature": 197}, "vCPU_hours": 0.14, "longest_run": "Our DFT code, r²SCAN relaxation in a fixed cell for the elastic constants (8 atoms, 128 k-points, 3 steps): 18 s on 4 vCPUs (Intel Xeon)"}, {"method": "r²SCAN, from the elastic constants", "program": "VASP 6.6.1", "structure_from": "r²SCAN", "calculation": "Christoffel's equation for sound", "notes": ["r²SCAN has no long-range dispersion forces, so any speed that rests on contacts between neutral layers, chains or molecules is unsure."], "values": {"longitudinal speed of sound": 3.56, "transverse speed of sound": 2.14, "Debye temperature": 193}}], "hybrid functionals": [{"method": "HSE06+D3, from the polycrystal's moduli", "program": "our DFT code", "structure_from": "HSE06+D3", "calculation": "small strains in HSE06", "notes": ["Our DFT code strained the relaxed crystal in HSE06+D3. Its stresses are corrected for a coarse k-mesh by runs of r²SCAN+rVV10."], "values": {"Debye temperature": 301}, "vCPU_hours": 2.4, "longest_run": "Our DFT code, HSE06+D3 relaxation in a fixed cell for the elastic constants (8 atoms, 54 k-points, 2 steps): 2.5 min on 16 vCPUs (Intel Xeon)"}, {"method": "HSEsol, from the polycrystal's moduli", "program": "our DFT code", "structure_from": "HSEsol", "calculation": "small strains in a hybrid", "notes": ["Our DFT code strained the relaxed crystal in HSEsol. Its stresses are corrected for a coarse k-mesh by runs of r²SCAN."], "values": {"Debye temperature": 239}, "vCPU_hours": 1.1, "longest_run": "Our DFT code, HSEsol relaxation in a fixed cell for the elastic constants (8 atoms, 54 k-points, 2 steps): 79 s on 16 vCPUs (Intel Xeon)"}, {"method": "PBE0, from the polycrystal's moduli", "program": "our DFT code", "structure_from": "PBE0", "calculation": "small strains in a hybrid", "notes": ["Our DFT code strained the relaxed crystal in PBE0. Its stresses are corrected for a coarse k-mesh by runs of r²SCAN."], "values": {"Debye temperature": 206}, "vCPU_hours": 1.0, "longest_run": "Our DFT code, PBE0 relaxation in a fixed cell for the elastic constants (8 atoms, 54 k-points, 2 steps): 67 s on 16 vCPUs (Intel Xeon)"}, {"method": "r²SCAN0, from the polycrystal's moduli", "program": "our DFT code", "structure_from": "r²SCAN0", "calculation": "small strains in a hybrid", "notes": ["Our DFT code strained the relaxed crystal in r²SCAN0. Its stresses are corrected for a coarse k-mesh by runs of r²SCAN."], "values": {"Debye temperature": 252}, "vCPU_hours": 1.4, "longest_run": "Our DFT code, r²SCAN0 relaxation in a fixed cell for the elastic constants (8 atoms, 54 k-points, 2 steps): 1.7 min on 16 vCPUs (Intel Xeon)"}, {"method": "r²SCANh, from the polycrystal's moduli", "program": "our DFT code", "structure_from": "r²SCANh", "calculation": "small strains in a hybrid", "notes": ["Our DFT code strained the relaxed crystal in r²SCANh. Its stresses are corrected for a coarse k-mesh by runs of r²SCAN."], "values": {"Debye temperature": 250}, "vCPU_hours": 1.0, "longest_run": "Our DFT code, r²SCANh relaxation in a fixed cell for the elastic constants (8 atoms, 54 k-points, 1 step): 53 s on 16 vCPUs (AMD EPYC)"}]}, "without_a_value": [{"methods": ["Christoffel's equation for sound, on RPBE in our DFT code"], "why": "It ran, and gave no value of this that we count. Its report says: Hill's mean would give a bulk modulus of 11.9 GPa and a shear modulus of 8.1 GPa. Those may be far off, and don't count as results, since the strain ε₄ costs too little to tell whether the crystal is mechanically stable."}, {"methods": ["Christoffel's equation for sound, on revPBE in our DFT code"], "why": "It ran, and gave no value of this that we count. Its report says: Hill's mean would give a bulk modulus of 10.5 GPa and a shear modulus of 7.6 GPa. Those may be far off, and don't count as results, since the strain ε₃ costs too little to tell whether the crystal is mechanically stable."}, {"methods": ["Christoffel's equation for sound, on BLYP in our DFT code"], "why": "It ran, and gave no value of this that we count. Its report says: No moduli are given, since the strain ε₃ costs too little to tell whether the crystal is mechanically stable."}, {"methods": ["Christoffel's equation for sound, on AM05 in VASP"], "why": "It ran, and gave no value of this that we count. Its report says: Hill's mean would give a bulk modulus of 12.9 GPa and a shear modulus of 7.9 GPa. Those may be far off, and don't count as results, since the strain ε₄ costs too little to tell whether the crystal is mechanically stable."}, {"methods": ["Christoffel's equation for sound, on PBE in our DFT code"], "why": "It ran, and gave no value of this that we count. Its report says: Hill's mean would give a bulk modulus of 13.9 GPa and a shear modulus of 9.4 GPa. Those may be far off, and don't count as results, since the strain ε₄ costs too little to tell whether the crystal is mechanically stable."}, {"methods": ["small strains in a hybrid, on B3LYP in our DFT code"], "why": "It ran, and gave no value of this that we count. Its report says: Hill's mean would give a bulk modulus of 11.2 GPa and a shear modulus of 7.5 GPa. Those may be far off, and don't count as results, since the strain ε₄ costs too little to tell whether the crystal is mechanically stable."}, {"methods": ["Christoffel's equation for sound, on SCAN in VASP"], "why": "It ran, and gave no value of this that we count. Its report says: Sound, from the elastic constants by VASP's SCAN: not settled. Two cells with opposite strains lie on average 0.09 meV per atom lower than they would if their stress were linear in the strain, so the stresses give no reliable elastic constants. That happens where the atoms are about to shift off their places, and any strain of that kind tips them."}, {"methods": ["Christoffel's equation for sound, on revTPSS in VASP"], "why": "It ran, and gave no value of this that we count. Its report says: Hill's mean would give a bulk modulus of 12.9 GPa and a shear modulus of 9.0 GPa. Those may be far off, and don't count as results, since the strain ε₄ costs too little to tell whether the crystal is mechanically stable."}]}